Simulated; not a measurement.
{"formula": "Rb2SrCr3H12", "space_group": "R-3m", "property": "magnetic ground state among collinear orders", "method": {"name": "r²SCAN", "program": "dft", "known_error": "On metals of V to Ni other than oxides and halides in our tests, it told rightly whether a magnet has a net moment or is an antiferromagnet in 82 of 96, made strong magnets' net moments 14% too large on average, and gave moments to 13 of 22 that have no magnetic order. Its competing phases and elements may have used any of our builds. Put on one zero, their energies agreed within 0.13 meV per atom in nine of ten, but about one magnetic run in fifty ended in another state."}, "notes": ["The moments are spins alone, and a site's is that within a sphere whose radius is about 0.4 of its atom's shortest bond.", "Plain r²SCAN's moments in the antiferromagnetic metals that we tested were about right where the measured ones are large, but 1 to 2 μB too high where those are about 2 μB or less. Plain r²SCAN also gives moments, small or large, to many metals that have no magnetic order.", "r²SCAN puts the magnetic metals Cr, Fe and Co too low in energy beside many of their compounds, so this crystal's energy above the hull may be too high."], "caution": "Some of these results are doubtful; see the notes after them.", "values": {"magnetic_order": "antiferromagnetic", "kind_of_order_is_decided_in_this_method": false, "net_moment_μB_per_formula_unit": 0.0, "site_moments_μB": {"Cr": [2.35, -2.35]}, "list_of_orders": [{"order": "the ground state's order (spins opposed in none of the Cr–Cr pairs at 3.41 Å and all at 5.99 Å)", "energy_meV_per_magnetic_atom": -1.2}, {"order": "parallel spins", "energy_meV_per_magnetic_atom": 0}, {"order": "spins opposed in 1/3 of the Cr–Cr pairs at 3.41 Å and 2/3 at 5.99 Å", "energy_meV_per_magnetic_atom": 18.8}, {"order": "spins opposed in 1/3 of the Cr–Cr pairs at 3.41 Å and 1/3 at 5.99 Å", "energy_meV_per_magnetic_atom": 19.3}]}, "structure": {"cell": {"a": 6.827, "c": 16.984}, "sites": [["Rb", "6c", 0, 0, 0.3898], ["Sr", "3a", 0, 0, 0], ["Cr", "9d", 0.5, 0, 0.5], ["H", "18h", 0.1266, 0.8734, 0.1518], ["H", "18h", 0.1523, 0.8477, 0.7323]], "relaxed_in": "r²SCAN", "starting_structure": "a calculated one from the Alexandria database"}, "ground_state": {"method": "r²SCAN", "program": "dft", "energy_above_hull_meV_per_atom": 24}, "notes_on_the_results": {"notes": ["By their coarse meshes of k-points, the list's energies can be several meV off.", "The magnetic order is undecided, since the lowest states are too close to rank with confidence. One of them has a net moment of 10.0 μB per formula unit, and the values are for another. Spins are parallel out to 5.91 Å, and opposed in all of the Cr–Cr pairs at 5.99 Å and in none at 6.83 Å. The spins form alternating (001) layers, 5.7 Å apart.", "This is the lowest state found from nine collinear starts. The list's distances and energies, per Cr, are from rougher runs with fewer k-points, on the structure relaxed from parallel spins. With the full k-points, and relaxed only where that promised a gain, this state lies 1.2 meV per Cr below parallel spins. Relaxing this order promised next to no gain, so its structure is the one to which the parallel start relaxed. The list leaves out further states, from +34 up."]}}